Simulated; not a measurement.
{"formula": "NaNiInCl6", "space_group": "P-31c", "property": "orbital make-up of the electronic states", "method": {"name": "r²SCAN+U (U = 2.4 eV on Ni), with Löwdin's projections of the states", "program": "our DFT code", "known_error": "In our tests on eleven compounds of Cr to Ni, VASP's U, which acts on other orbitals than our DFT code's, gave the d states 1 to 9 points more of the valence edge, in one made the lowest empty state another band's, and moved the d states' centre up by up to 0.4 eV and the anion's p down by up to 0.6 in the five where those were compared, while another choice of orbitals often changes a share by 10 to 60% of itself."}, "notes": ["Our DFT code projects the states on free atoms' orbitals, made orthogonal by Löwdin's method, and our own script averages over energy, so counts and shares are approximate.", "A shell's centre is the mean energy of the middle 80% of its filled states, over all its element's atoms, and its marks are the means around their 10% and 90% points. Its count includes its share of the bonds, so a formally empty shell has one too.", "Energies are from the valence-band top, and states are counted down to −12 eV, or −17 for In 5s, In 5p and Cl 3p. A shell may have gaps between its marks, so its centre is a mean and needn't be a level. Weight in a distant band can pull a mark far out, and the centre too.", "The U lowers the filled states of the shell that it acts on and raises the empty ones, so these figures depend on its size.", "The shares of the highest filled and the lowest empty state are means over any states that are degenerate with them. Those within 0.3 eV can differ, since a flatter band nearby can outweigh that state.", "The rest of the states lies in shells that aren't named, such as most elements' outer s, or in no orbital, as between the atoms. Most metals' empty p shells aren't projected on, so their neighbours' counts and shares take in part of that weight.", "These states are calculated without spin–orbit coupling, which would split In 5p.", "The remaining notes are on the crystal's structure and ground state.", "In our tests on five chlorides and bromides, the gap in r²SCAN with a U was up to 1.5 eV too narrow.", "r²SCAN+U can choose the wrong magnetic order, or give one to a crystal that really has none."], "caution": "The crystal's structure or ground state is in some doubt; see the notes after the results.", "structure": {"cell": {"a": 6.356, "c": 12.302}, "sites": [["Na", "2b", 0, 0, 0], ["Ni", "2c", "1/3", "2/3", 0.25], ["In", "2d", "2/3", "1/3", 0.25], ["Cl", "12i", 0.0128, 0.3655, 0.1362]], "relaxed_in": "r²SCAN+U (U = 2.4 eV on Ni)", "starting_structure": "a calculated one from the Alexandria database"}, "values": {"filled_shells": {"Ni 3d": {"electrons_per_atom": 8.3, "centre_eV": -2.75, "lower_mark_eV": -4.6, "upper_mark_eV": -0.9}, "In 5s": {"electrons_per_atom": 0.8, "centre_eV": -6.09, "lower_mark_eV": -14.3, "upper_mark_eV": -3.7}, "In 5p": {"electrons_per_atom": 1.4, "centre_eV": null, "lower_mark_eV": null, "upper_mark_eV": -1.7}, "Cl 3p": {"electrons_per_atom": 5.5, "centre_eV": -1.47, "lower_mark_eV": -3.5, "upper_mark_eV": -0.3}}, "shares_within_0.3_eV_of_the_valence_band_top_percent": {"Cl 3p": 92, "Ni 3d": 7, "the rest": 1}, "shares_within_0.3_eV_of_the_conduction_band_bottom_percent": {"Ni 3d": 82, "Cl 3p": 15, "In 5p": 1, "the rest": 3}, "shares_of_the_highest_filled_state_percent": {"Cl 3p": 88, "Ni 3d": 11, "the rest": 1}, "shares_of_the_lowest_empty_state_percent": {"Ni 3d": 81, "Cl 3p": 13, "In 5p": 1, "In 5s": 1, "the rest": 4}, "other_spins_edge_below_the_valence_band_top_eV": 0.12, "other_spins_edge_above_the_conduction_band_bottom_eV": 0.6, "top_and_bottom_have_opposite_spins": true}, "ground_state": {"method": "r²SCAN+U", "program": "our DFT code", "energy_above_hull_meV_per_atom": 3, "magnetic_order": "ferromagnetic", "kind_of_order_is_decided_in_this_method": false}, "notes_on_the_results": {"notes": ["Part of In 5p lies far down, among the s bands, which pull its lower mark down to −14.0 eV, and can pull its centre too, which comes out at −7.25 eV, so neither is given as a value.", "The remaining notes are on the crystal's structure and ground state.", "The magnetic order is undecided, since the lowest states are too close to rank with confidence."]}, "run_times": {"this_property": ["Our DFT code, r²SCAN+U single point with density of states (18 atoms, 75 k-points, 500-point k-mesh for the density of states, spin-polarised): 56 s on 16 vCPUs (Intel Xeon)."]}}